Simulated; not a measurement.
{"formula": "Mg2VGa3", "space_group": "Cmcm", "property": "relaxed structure and formation energy", "method": {"name": "r²SCAN", "program": "dft", "known_error": "On magnetic metals in our tests, it missed measured formation enthalpies by 0.08 eV per atom and volumes by 2% on average. Its competing phases and elements may have used any of our builds. Put on one zero, their energies agreed within 0.13 meV per atom in nine of ten, but about one magnetic run in fifty ended in another state."}, "notes": ["A learned potential took the relaxation's first steps, and DFT finished it. No distortion of lower symmetry was looked for, except any that an order of spins or orbitals brings, so the crystal may be unstable against one.", "The hull is built from a list of measured and predicted phases of these elements, in the same method. Most of those were relaxed by a learned potential and then loosely by DFT, which in a few left the potential's cell as it was.", "In our tests the cohesive energies of 22 transition metals missed by 0.4 eV per atom on average, and a compound carries its elements' errors in proportion.", "The states at the Fermi level are averaged over about 0.1 eV.", "A label such as Ga1 counts that element's sites, in the structure's order.", "The formation energy is relative to hcp Mg, bcc V and α-Ga.", "Our list of phases has no other structure of this formula, so none was compared.", "r²SCAN can give a metal moments that are too large, or that the real one lacks, and can choose the wrong order."], "values": {"formation_energy_eV_per_atom": -0.22, "energy_above_hull_meV_per_atom": 9, "cohesive_energy_eV_per_atom": 2.99, "band_gap_eV": 0.0, "states_at_fermi_level_per_eV_per_atom": 0.38, "unenhanced_sommerfeld_coefficient_mJ_per_K2_per_mol_of_atoms": 0.9, "density_g_per_cm3": 4.91, "volume_Å3_per_atom": 17.41, "magnetic_order": "antiferromagnetic", "kind_of_order_is_decided_in_this_method": true, "net_moment_μB_per_formula_unit": 0.0, "dimensions_of_bonding": 3, "is_polar": false, "nearest_neighbours_Å": {"Ga–Ga": 2.56, "V–Ga": 2.59, "Mg–Ga": 2.96}, "neighbours": {"Mg": "9 Ga at 2.96 to 3.19 Å, 3 V (1 at 3.10 and 2 at 3.12 Å) and 4 Mg (1 at 3.12, 2 at 3.23 and 1 at 3.40 Å)", "V": "6 Ga (2 at 2.59, 2 at 2.60 and 2 at 2.66 Å) and 6 Mg (2 at 3.10 and 4 at 3.12 Å) [icosahedron]", "Ga1": "2 V at 2.60 Å, 4 Ga at 2.70 Å and 6 Mg (2 at 2.96 and 4 at 3.19 Å) [icosahedron]", "Ga2": "4 Ga (1 at 2.56, 2 at 2.70 and 1 at 2.84 Å), 2 V at 2.59 and 2.66 Å and 6 Mg (2 at 2.99 and 4 at 3.13 Å) [icosahedron]"}, "lowest_mixture_of_other_formulas": [{"formula": "Mg2Ga", "space_group": "P-62c", "share_of_atoms": 0.5, "formation_energy_eV_per_atom": -0.154, "structure_is_from": "the Materials Project"}, {"formula": "V2Ga5", "space_group": "P4/mbm", "share_of_atoms": 0.389, "formation_energy_eV_per_atom": -0.305, "structure_is_from": "the Materials Project"}, {"formula": "VGa", "space_group": "P4/mmm", "share_of_atoms": 0.111, "formation_energy_eV_per_atom": -0.301, "structure_is_by_analogy": true}], "energy_above_that_mixture_meV_per_atom": 9}, "structure": {"cell": {"a": 5.401, "b": 8.997, "c": 8.6}, "sites": [["Mg", "8f", 0, 0.323, 0.0684], ["V", "4c", 0, 0.8378, 0.25], ["Ga", "4a", 0, 0, 0], ["Ga", "8g", 0.2373, 0.5881, 0.25]], "relaxed_in": "r²SCAN", "before_relaxation": {"source": "a guess, made by putting other elements into another crystal's structure, and relaxing or resizing it with learned potentials", "space_group": "Cmcm", "cell": {"a": 5.487, "b": 8.735, "c": 8.589}, "sites": [["Mg", "8f", 0, 0.3224, 0.0688], ["V", "4c", 0, 0.8396, 0.25], ["Ga", "4a", 0, 0, 0], ["Ga", "8g", 0.2338, 0.5866, 0.25]]}}, "notes_on_the_results": {"notes": ["The relaxed crystal is itself among the listed phases, one built by analogy with a form of Mg₂MnGa₃."]}, "run_times": {"relaxation_and_ground_state": ["The learned potential PET-OMat, first guess at the structure, which DFT may not use (12 atoms): 10 s on 4 vCPUs (AMD EPYC).", "r²SCAN single point, 10 runs (12 atoms): from 11 s (180 k-points, light settings) to 32 s (180 k-points, spin-polarised, light settings) on 4 vCPUs (AMD EPYC), summing to 3.5 min.", "r²SCAN single point, 15 runs (spin-polarised): from 9 s (24 atoms, 90 k-points, light settings) to 38 s (24 atoms, 240 k-points) on 16 vCPUs (AMD EPYC), summing to 4.3 min.", "r²SCAN relaxation, 6 runs (spin-polarised): from 19 s (12 atoms, 180 k-points, 5 steps) to 50 s (24 atoms, 120 k-points, 6 steps) on 16 vCPUs (AMD EPYC), summing to 2.9 min.", "r²SCAN single point with band energies (24 atoms, 240 k-points, bands at 102 k-points, spin-polarised): 53 s on 16 vCPUs (AMD EPYC).", "Together these used 2.4 vCPU-hours."]}}